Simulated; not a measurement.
{"formula": "BaTi6O13", "space_group": "P-1", "property": "Seebeck coefficient against doping and temperature", "of": {"carriers": "electrons"}, "method": {"name": "Boltzmann equation at a constant relaxation time, on HSE06's bands with spin–orbit coupling, as our own script fitted them to its levels and r²SCAN's", "program": "The DFT code and BoltzTraP2 26.3.1", "known_error": "In our only tests with gaps over 1 eV in r²SCAN, on three oxides and TiCoSb, whose gaps reach 2.2 eV, it fell short of all 14 measured coefficients, typically by a third. Our checks add no k-points between the lines that a note describes, so a value can occasionally be off by several times what they show, above all where many bands cross near an edge, as in a supercell."}, "notes": ["Each mass is that of one parabolic band with as many electrons and the same conductivity or Seebeck coefficient.", "The values without an axis are for grains of all orientations side by side. In so low a symmetry the axes are the conductivity's principal ones, which are found anew at each doping and temperature.", "While one sign of carrier conducts, the coefficient depends on how the relaxation time changes with energy, and not on its length. The second set of values has scattering in proportion to the density of states, which in doped crystals missed measurements by more, nearly always falling short, and sometimes had the wrong sign.", "Doping only moves the Fermi level in the static crystal's bands, which is crude at 10²¹ per cm³. Phonon drag and polarons are left out, and whether the crystal can be so doped or so heated isn't calculated.", "The remaining notes are on the crystal's structure and ground state.", "In a wide-gap oxide of Ti, V, Nb, Ta, Mo or W, the gap in r²SCAN is typically 0 to 15% below the measured edge of absorption, by our tests."], "caution": "Some of these results are doubtful; see the notes after them.", "structure": {"cell": {"a": 7.481, "b": 7.538, "c": 9.893, "alpha": 72.44, "beta": 74.54, "gamma": 60.98}, "sites": [["Ba", "2i", 0.1757, 0.0313, 0.1307], ["Ti", "2i", 0.0919, 0.1554, 0.503], ["Ti", "2i", 0.1813, 0.3715, 0.7517], ["Ti", "2i", 0.2548, 0.5079, 0.2793], ["Ti", "2i", 0.2908, 0.5411, 0.9809], ["Ti", "2i", 0.3692, 0.7247, 0.5028], ["Ti", "2i", 0.4218, 0.9164, 0.7682], ["O", "2i", 0.0472, 0.4147, 0.3743], ["O", "2i", 0.0628, 0.6754, 0.1405], ["O", "2i", 0.1017, 0.8739, 0.5995], ["O", "2i", 0.1302, 0.542, 0.8721], ["O", "2i", 0.1909, 0.7115, 0.3767], ["O", "2i", 0.2236, 0.1513, 0.6397], ["O", "2i", 0.2406, 0.8288, 0.8904], ["O", "2i", 0.3317, 0.9899, 0.3875], ["O", "2i", 0.3442, 0.2925, 0.1395], ["O", "2i", 0.3734, 0.1308, 0.853], ["O", "2i", 0.3818, 0.4457, 0.6092], ["O", "2i", 0.4446, 0.5828, 0.117], ["O", "2i", 0.4827, 0.2763, 0.3666]], "relaxed_in": "r²SCAN", "starting_structure": "a measured one from the Crystallography Open Database"}, "values": {"net_doping_per_cm3": [1e+18, 1e+19, 1e+20, 1e+21], "seebeck_coefficient_microvolt_per_K": {"300 K": [-732, -533, -335, -141], "600 K": [-793, -595, -397, -200], "900 K": [-826, -627, -429, -231]}, "seebeck_coefficient_with_scattering_by_density_of_states_microvolt_per_K": {"300 K": [-704, -505, -308, -121], "600 K": [-778, -580, -382, -188], "900 K": [-816, -618, -419, -222]}, "seebeck_coefficient_by_axis_microvolt_per_K": {"best conducting": {"300 K": [-727, -528, -330, -136], "600 K": [-790, -592, -393, -197], "900 K": [-819, -620, -422, -223]}, "second": {"300 K": [-728, -530, -332, -137], "600 K": [-793, -595, -397, -201], "900 K": [-832, -634, -435, -239]}, "third": {"300 K": [-758, -560, -362, -167], "600 K": [-805, -607, -408, -208], "900 K": [null, null, null, null]}}, "conductivity_over_relaxation_time_1e18_per_ohm_m_s": {"300 K": [0.0051, 0.051, 0.5, 4.3], "600 K": [0.0035, 0.035, 0.35, 3.2], "900 K": [0.0027, 0.027, 0.27, 2.5]}, "conductivity_over_relaxation_time_by_axis_1e18_per_ohm_m_s": {"best conducting": {"300 K": [0.0087, 0.086, 0.85, 7.2], "600 K": [0.0057, 0.057, 0.57, 5.2], "900 K": [0.0043, 0.043, 0.43, 4.0]}, "second": {"300 K": [0.0046, 0.046, 0.45, 3.8], "600 K": [0.0031, 0.031, 0.3, 2.8], "900 K": [0.0024, 0.024, 0.24, 2.3]}, "third": {"300 K": [0.0021, 0.021, 0.21, 2.0], "600 K": [0.0017, 0.017, 0.17, 1.6], "900 K": [null, null, null, null]}}, "fermi_level_above_the_conduction_band_bottom_eV": {"300 K": [-0.17, -0.11, -0.05, 0.02], "600 K": [-0.39, -0.27, -0.15, -0.02], "900 K": [-0.62, -0.44, -0.26, -0.07]}, "conductivity_mass_in_electron_masses": {"300 K": [5.5, 5.5, 5.6, 6.5], "600 K": [8.1, 8.1, 8.2, 8.9], "900 K": [10, 10, 10, 11]}, "seebeck_mass_in_electron_masses": {"300 K": [6.3, 6.3, 6.2, 5.6], "600 K": [5.1, 5.1, 5.1, 4.8], "900 K": [4.4, 4.4, 4.3, 4.2]}, "highest_power_factor_over_relaxation_time_1e10_W_per_m_K2_s": {"300 K": 9.3, "600 K": 13, "900 K": 13}, "doping_at_that_power_factor_per_cm3": {"300 K": 6e+20, "600 K": 1e+21, "900 K": 1e+21}, "seebeck_coefficient_at_that_power_factor_microvolt_per_K": {"300 K": -185, "600 K": -200, "900 K": -231}, "gap_of_these_bands_eV": 4.3}, "ground_state": {"method": "r²SCAN", "program": "dft", "energy_above_hull_meV_per_atom": 1, "magnetic_order": "none"}, "notes_on_the_results": {"notes": ["The electrons are so heavy that they may hop rather than move in bands, which the calculation assumes.", "The bands are r²SCAN's, corrected by a fit to HSE06's own levels at 37 k-points. Near the edges the fit misses a point that is left out of it by about 6 meV, on average.", "The bands have a gap of 4.30 eV, against a gap of 3.14 eV in r²SCAN with spin–orbit coupling.", "Within 0.3 eV of their bottom, the conduction bands have minima at the zone-boundary point k = (0.5, 0.5, 0) (one valley), at the zone-boundary point k = (0, 0.5, 0.5) (one valley), at the zone-boundary point k = (0, 0, 0.5) (one valley, 0.03 eV higher), at the zone-boundary point k = (0, 0.5, 0) (one valley, 0.07 eV higher) and further off at other points. Here k is in the reciprocal axes of the conventional cell. Valleys with a barrier of under 15 meV between them count as one. Where two bands cross, the interpolation can make the crossing look like a valley.", "The sums count the calculated bands' states within 1.2 eV of the band edges, with BoltzTraP2's limit on the Fermi function's argument (fd._FD_XMAX) set to 60. For the second set, our script finds the mean squared velocity at each energy in bins of 0.005 meV, on up to eight randomly shifted k-meshes.", "BoltzTraP2 interpolated the bands from 374 k-points that symmetry leaves distinct, and misses further points near the edges by about 3 meV. The crystal's lattice planes lie up to 9.3 Å apart, so each k-point near a band edge was put on a line of 12 across the zone, at right angles to those planes. As a check, the sums were repeated with lines of half as many, and with a Fourier series that is smoother from one line to the next, each time with other random shifts. That changes the given tables of Seebeck coefficients and conductivities by 5% or less, with a coefficient's size taken as at least 86 μV/K and at most 500. Any that it changes by over 5%, or doesn't give, is null, as is an axis's coefficient wherever its conductivity is. So is any mass or power factor that rests on one, or itself changes by over 10%, or whose best doping isn't settled.", "The highest power factor is sought among the dopings of 10¹⁷ to 10²¹ per cm³ that give the coefficient the carriers' own sign, and leave the Fermi level within 0.5 eV of the gap. At 600 and 900 K it is still rising at one of those limits."]}, "run_times": {"this_property": ["r²SCAN+SOC single point with band energies, 13 runs (40 atoms, 3×3×3 k-mesh): from 55 s (bands at 7 k-points) to 11 min (bands at 40 k-points) on 16 vCPUs, summing to 48 min.", "Gaussian-process model of a hybrid's correction to the bands, 3 runs: 1 to 2 s each on 4 vCPUs (AMD EPYC), summing to 5 s.", "HSE06+SOC single point with band energies, 5 runs (40 atoms, 12 k-points, bands at 6 k-points, light settings): 4.2 to 5.0 min each on 32 vCPUs (AMD EPYC), summing to 23 min.", "BoltzTraP2, band interpolation and Boltzmann transport, 3 runs (40 atoms, 42 bands): from 43 s (188 irreducible k-points) to 57 s (374 irreducible k-points) on 4 vCPUs (Intel Xeon), summing to 2.5 min.", "BoltzTraP2, band interpolation and search for valleys (40 atoms, 42 bands, 104 irreducible k-points): 2 s on 4 vCPUs (Intel Xeon).", "Together these used 25 vCPU-hours."]}}